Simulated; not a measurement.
{"formula": "Rb2TlBiO4", "space_group": "I-4", "property": "relaxed structure and formation energy", "method": {"name": "r²SCAN", "program": "dft", "known_error": "On oxides and halides in our tests, it missed measured formation enthalpies by 0.07 eV per atom and volumes by 1% on average. Its competing phases and elements may have used any of our builds. Put on one zero, their energies agreed within 0.13 meV per atom in nine of ten, but about one magnetic run in fifty ended in another state."}, "notes": ["A learned potential took the relaxation's first steps, and DFT finished it. No distortion of lower symmetry was looked for, except any that an order of spins or orbitals brings, so the crystal may be unstable against one.", "The values with spin–orbit coupling rest on a further run, with no atom moved. All the others leave it out. In our tests on four compounds of Pb, formation energies lay 0.12 eV per atom below measured enthalpies on average without the coupling, and 0.03 below with it.", "The hull is built from a list of measured and predicted phases of these elements, in the same method. Most of those were relaxed by a learned potential and then loosely by DFT, which in a few left the potential's cell as it was.", "Without spin–orbit coupling, which lowers free atoms of Tl, Pb, Bi and Po, the cohesive energy is too high.", "A label such as Rb1 counts that element's sites, in the structure's order.", "The formation energy is relative to bcc Rb, hcp Tl, rhombohedral Bi and O₂ molecules.", "Our list of phases has no other structure of this formula, so none was compared.", "The gap in r²SCAN is typically 20 to 30% too narrow, by our tests.", "With spin–orbit coupling a gap in r²SCAN is usually too narrow, so it needn't be nearer the real one than the gap without."], "structure": {"cell": {"a": 6.407, "c": 8.413}, "sites": [["Rb", "2a", 0, 0, 0], ["Rb", "2c", 0, 0.5, 0.25], ["Tl", "2b", 0, 0, 0.5], ["Bi", "2d", 0, 0.5, 0.75], ["O", "8g", 0.1649, 0.2491, 0.6218]], "relaxed_in": "r²SCAN", "before_relaxation": {"source": "a calculated one from the Alexandria database", "space_group": "I-4", "cell": {"a": 6.399, "c": 9.003}, "sites": [["Rb", "2a", 0, 0, 0], ["Rb", "2c", 0, 0.5, 0.25], ["Tl", "2b", 0, 0, 0.5], ["Bi", "2d", 0, 0.5, 0.75], ["O", "8g", 0.1632, 0.2493, 0.6232]]}}, "values": {"formation_energy_eV_per_atom": -1.193, "energy_above_hull_meV_per_atom": 99, "cohesive_energy_eV_per_atom": 3.35, "band_gap_eV": 1.22, "gap_is_direct": false, "least_direct_gap_eV": 1.67, "density_g_per_cm3": 6.23, "volume_Å3_per_atom": 21.58, "magnetic_order": "none", "formation_energy_with_spin_orbit_eV_per_atom": -1.133, "band_gap_with_spin_orbit_eV": 1.01, "least_direct_gap_with_spin_orbit_eV": 1.45, "dimensions_of_bonding": 3, "is_polar": false, "nearest_neighbours_Å": {"Tl–O": 2.17, "Bi–O": 2.21, "Rb–O": 2.87}, "neighbours": {"Rb1": "8 O (4 at 2.87 and 4 at 3.71 Å)", "Rb2": "8 O (4 at 2.88 and 4 at 3.67 Å)", "Tl": "4 O at 2.17 Å [TlO₄ tetrahedron, angles 103 to 124°]", "Bi": "4 O at 2.21 Å [BiO₄ tetrahedron, angles 104 to 121°]", "O": "1 Tl at 2.17 Å, 1 Bi at 2.21 Å (Tl–O–Bi 122°) and 4 Rb (2 at 2.87 to 2.88 and 2 at 3.67 to 3.71 Å)"}, "shortest_distances_of_other_pairs_Å": {"Rb–Rb": 3.83, "Rb–Tl": 3.83, "Rb–Bi": 3.83, "Tl–Bi": 3.83}, "lowest_mixture_of_other_formulas": [{"formula": "RbBiO2", "space_group": "C2/c", "share_of_atoms": 0.5, "formation_energy_eV_per_atom": -1.465, "structure_is_from": "the Materials Project"}, {"formula": "RbTlO2", "space_group": "R-3m", "share_of_atoms": 0.5, "formation_energy_eV_per_atom": -1.12, "structure_is_from": "the Materials Project"}], "energy_above_that_mixture_meV_per_atom": 99}, "notes_on_the_results": {"notes": ["Through its 4 O, Tl shares corners with 4 Bi. Through its 4 O, Bi shares corners with 4 Tl. That count leaves out Rb.", "No moments survive from a start with parallel spins.", "The band gap is indirect, from the zone-boundary point k = (0, 0, 1) to the zone-boundary point k = (0.5, 0.5, 0.5). The least direct gap lies at the zone-boundary point k = (0.5, 0.5, 0.5). Here k is in the reciprocal axes of the conventional cell."]}, "run_times": {"relaxation_and_ground_state": ["The learned potential PET-MAD, first guess at the structure, which DFT may not use (8 atoms): 10 s on 4 vCPUs (AMD EPYC).", "r²SCAN single point, 3 runs (8 atoms): from 5 s (45 k-points) to 18 s (6×6×6 k-mesh) on 4 vCPUs (Intel Xeon), summing to 36 s.", "r²SCAN relaxation (8 atoms, 4×4×4 k-mesh, 6 steps): 13 s on 4 vCPUs (Intel Xeon).", "r²SCAN single point with band energies, 2 runs (8 atoms, 4×4×4 k-mesh): 9 s (bands at 33 k-points) and 11 s (bands at 76 k-points) on 4 vCPUs (AMD EPYC).", "r²SCAN+SOC single point with band energies (8 atoms, 45 k-points, bands at 11 k-points): 11 s on 4 vCPUs (AMD EPYC).", "r²SCAN+SOC single point with band energies (8 atoms, 45 k-points, with a search for the band edges over many further k-points): 15 s on 16 vCPUs (Intel Xeon).", "Together these used 10 vCPU-minutes."]}}